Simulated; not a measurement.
{"formula": "BaO", "space_group": "Fm-3m", "property": "the elastic constants, and the bulk, shear and Young's moduli", "method": {"name": "small strains, starting from the crystal as relaxed in r²SCAN+D3", "program": "our DFT code", "run_in": "r²SCAN+D3", "as_run": ["Our DFT code strained the relaxed crystal, in r²SCAN+D3."], "in_general": "The cell is strained slightly along each independent direction, its atoms are relaxed, and the elastic constants are read from the stresses, in the ground state's own method and magnetic order. The moduli are Hill's means for a dense polycrystal at 0 K. They say how a perfect crystal gives at first, and nothing of when it yields or breaks. Our DFT code, VASP or ABINIT gives the forces and stresses, and our own scripts fit the constants to them. Outside our DFT code they also relax the atoms, and they correct VASP's stress for its cutoff."}, "notes": ["Our DFT code strained the relaxed crystal, in r²SCAN+D3."], "values": {"bulk_modulus_in_GPa": 78, "shear_modulus_in_GPa": 38, "Young's_modulus_in_GPa": 98}, "structure": {"cell": {"a": 5.524}, "sites": [["Ba", "4a", 0, 0, 0], ["O", "4b", 0.5, 0.5, 0.5]], "relaxed_in": "r²SCAN+D3", "starting_structure": "a measured one from the Crystallography Open Database"}, "notes_on_the_results": {"notes": ["Elastic constants in GPa (atoms relaxed under strains of about 1%): C₁₁ = 138, C₁₂ = 48.2, C₄₄ = 34.1.", "A polycrystal, by Hill's mean: bulk modulus 78.0 GPa, shear modulus 38.0 GPa, Young's modulus 98.1 GPa, Poisson's ratio 0.29."]}, "run_times": {"this_calculation": ["Our DFT code, r²SCAN+D3 relaxation in a fixed cell for the elastic constants, 2 runs (2 atoms, 432 k-points, 1 step): 2 to 3 s each on 4 vCPUs (Intel Xeon)."]}}